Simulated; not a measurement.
{"formula": "LaCoIrO6", "space_group": "P312", "property": "infrared spectrum", "method": {"name": "r²SCAN+U (U = 2.3 eV on Co), from the harmonic vibrations at Γ and the Born charges, with those charges from Berry phases, and with the electronic permittivity in HSE06", "program": "dft", "known_error": "In our tests of r²SCAN on 200 measured infrared and Raman lines of 41 crystals, half of the frequencies were within 1.6% and nine in ten within 7%, soft ones worst, but no intensity was compared with a measurement; none of those tests was on a magnet."}, "notes": ["In our tests HSE06's electronic permittivity was 5% below the measured one in MnO, and 7 to 25% below PBEsol+U's in four oxides.", "By symmetry, the optical modes are 3A1, seen in Raman spectra alone; 5A2, seen in infrared spectra alone; and 8E, seen in both Raman and infrared spectra.", "Only a few kinds of bond are examined in naming a mode's motion, so it may also stretch others.", "The magnetic order has less symmetry than the atoms, and the modes are averaged over its domains, so any splitting that it causes is left out.", "The lines are at their harmonic, transverse frequencies. Stability away from Γ wasn't calculated. Intensities are areas, averaged over directions and for a mole of the formula as it's written. A relative one has the largest as 100, and is null where symmetry forbids the line. Brackets give the direction of the field that is absorbed. Only the main shares of the kinetic energy are given.", "The values leave out spin–orbit coupling.", "The remaining notes are on the crystal's structure and ground state.", "The magnetic orders were compared without spin–orbit coupling, which is strong on Ir, and can change which is lowest.", "r²SCAN+U can choose the wrong magnetic order, or give one to a crystal that really has none."], "caution": "The crystal's structure or ground state is in some doubt; see the notes after the results.", "values": {"infrared_active_lines": 13, "strongest_line_cm-1": 492, "its_intensity_km_per_mol": 2748, "total_intensity_km_per_mol": 8685, "highest_polar_longitudinal_frequency_cm-1": 708, "lines": [{"frequency_cm-1": 109, "symmetry": "E (⊥ c)", "relative_intensity": 12, "raman_active": true, "kinetic_energy": "La 71%, Ir 16%"}, {"frequency_cm-1": 116, "symmetry": "A2 (∥ c)", "relative_intensity": 15, "raman_active": false, "kinetic_energy": "La 58%, O 32%"}, {"frequency_cm-1": 209, "symmetry": "A2 (∥ c)", "relative_intensity": 0, "raman_active": false, "kinetic_energy": "Ir 46%, Co 30%, O 18%"}, {"frequency_cm-1": 246, "symmetry": "E (⊥ c)", "relative_intensity": 2, "raman_active": true, "kinetic_energy": "O 93%"}, {"frequency_cm-1": 267, "symmetry": "A2 (∥ c)", "relative_intensity": 12, "raman_active": false, "kinetic_energy": "O 73%, Co 20%"}, {"frequency_cm-1": 301, "symmetry": "E (⊥ c)", "relative_intensity": 6, "raman_active": true, "kinetic_energy": "O 74%, Ir 22%"}, {"frequency_cm-1": 342, "symmetry": "A1", "relative_intensity": null, "raman_active": true, "kinetic_energy": "O 100%"}, {"frequency_cm-1": 344, "symmetry": "E (⊥ c)", "relative_intensity": 0, "raman_active": true, "kinetic_energy": "Co 48%, O 40%"}, {"frequency_cm-1": 492, "symmetry": "E (⊥ c)", "relative_intensity": 100, "raman_active": true, "kinetic_energy": "O 78%, Co 21%", "motion": "stretches Co–O"}, {"frequency_cm-1": 498, "symmetry": "E (⊥ c)", "relative_intensity": 32, "raman_active": true, "kinetic_energy": "O 92%", "motion": "stretches Co–O"}, {"frequency_cm-1": 503, "symmetry": "A2 (∥ c)", "relative_intensity": 14, "raman_active": false, "kinetic_energy": "O 72%, Co 28%", "motion": "stretches Co–O"}, {"frequency_cm-1": 567, "symmetry": "A1", "relative_intensity": null, "raman_active": true, "kinetic_energy": "O 100%", "motion": "stretches Co–O"}, {"frequency_cm-1": 578, "symmetry": "E (⊥ c)", "relative_intensity": 4, "raman_active": true, "kinetic_energy": "O 99%", "motion": "stretches Ir–O"}, {"frequency_cm-1": 579, "symmetry": "A2 (∥ c)", "relative_intensity": 52, "raman_active": false, "kinetic_energy": "O 85%", "motion": "stretches Ir–O"}, {"frequency_cm-1": 609, "symmetry": "E (⊥ c)", "relative_intensity": 67, "raman_active": true, "kinetic_energy": "O 95%", "motion": "stretches Ir–O"}, {"frequency_cm-1": 740, "symmetry": "A1", "relative_intensity": null, "raman_active": true, "kinetic_energy": "O 100%", "motion": "stretches Ir–O"}]}, "structure": {"cell": {"a": 5.053, "c": 5.208}, "sites": [["La", "1a", 0, 0, 0], ["Co", "1d", "1/3", "2/3", 0.5], ["Ir", "1f", "2/3", "1/3", 0.5], ["O", "6l", 0.0035, 0.3724, 0.7028]], "relaxed_in": "r²SCAN+U (U = 2.3 eV on Co)", "starting_structure": "a calculated one from the Alexandria database"}, "ground_state": {"method": "r²SCAN+U", "program": "dft", "energy_above_hull_meV_per_atom": 8, "magnetic_order": "antiferromagnetic", "kind_of_order_is_decided_in_this_method": false}, "notes_on_the_results": {"notes": ["The Born charges, as means over directions and each element's atoms, are 5.06 for La, 2.69 for Co, 5.73 for Ir and −2.25 for O. A line's dipole needn't follow from the mean Born charges, since their principal values run from 4.16 to 6.84 for La, from 1.22 to 3.42 for Co, from 4.45 to 6.37 for Ir and from −3.64 to −0.81 for O.", "The remaining notes are on the crystal's structure and ground state.", "The magnetic order is undecided, since the states that were compared may fill their orbitals differently.", "In its magnetic order, a distortion shifts atoms by up to 0.01 Å, which is averaged out in the structure that is given.", "The crystal has moments on Ir, which has no U, and in our tests on such compounds the gap in r²SCAN+U was typically a third of HSE06's."]}, "run_times": {"this_property": ["r²SCAN+U finite-difference Γ-point phonons with their ground state (36 atoms, 100 k-points, spin-polarised): 2.0 h on 16 vCPUs (AMD EPYC).", "r²SCAN+U single point with Berry-phase polarisation, 55 runs (36 atoms, 100 k-points, spin-polarised): 75 s to 5.1 min each on 16 vCPUs (AMD EPYC), summing to 3.6 h.", "HSE06 single point (36 atoms, 18 k-points, spin-polarised): 2.0 min on 16 vCPUs (AMD EPYC).", "HSE06 DFPT permittivity and Born charges with their ground state (36 atoms, 18 k-points, further k-points of its own for the field's response, spin-polarised): 12 min on 32 vCPUs (AMD EPYC).", "Together these used 97 vCPU-hours."]}}